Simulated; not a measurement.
{"formula": "Co2FeGeO6", "space_group": "R3", "property": "orbital make-up of the electronic states", "method": {"name": "r²SCAN+U (U = 2.3 eV on Co and 2.5 eV on Fe), with Löwdin's projections of the states", "program": "our DFT code", "known_error": "In our tests on eleven compounds of Cr to Ni, VASP's U, which acts on other orbitals than our DFT code's, gave the d states 1 to 9 points more of the valence edge, in one made the lowest empty state another band's, and moved the d states' centre up by up to 0.4 eV and the anion's p down by up to 0.6 in the five where those were compared, while another choice of orbitals often changes a share by 10 to 60% of itself."}, "notes": ["Our DFT code projects the states on free atoms' orbitals, made orthogonal by Löwdin's method, and our own script averages over energy, so counts and shares are approximate.", "A shell's centre is the mean energy of the middle 80% of its filled states, over all its element's atoms, and its marks are the means around their 10% and 90% points. Its count includes its share of the bonds, so a formally empty shell has one too.", "What a shell has below the lowest energy that is counted, as in the 2s bands of N, O and F, is left out, so its count can be short.", "Energies are from the valence-band top, and states are counted down to −12 eV, or −17 for Ge 4s. A shell may have gaps between its marks, so its centre is a mean and needn't be a level. Weight in a distant band can pull a mark far out, and the centre too.", "The U lowers the filled states of the shell that it acts on and raises the empty ones, so these figures depend on its size.", "The shares of the highest filled and the lowest empty state are means over any states that are degenerate with them. Those within 0.3 eV can differ, since a flatter band nearby can outweigh that state.", "The rest of the states lies in shells that aren't named, such as most elements' outer s, or in no orbital, as between the atoms. Most metals' empty p shells aren't projected on, so their neighbours' counts and shares take in part of that weight.", "The remaining notes are on the crystal's structure and ground state.", "In our tests on oxides, the gap in r²SCAN with a U missed measured ones by 0.5 eV on average, and was about as often too wide as too narrow.", "r²SCAN+U can choose the wrong magnetic order, or give one to a crystal that really has none."], "caution": "The crystal's structure or ground state is in some doubt; see the notes after the results.", "values": {"filled_shells": {"Co 3d": {"electrons_per_atom": 7.2, "centre_eV": -2.36, "lower_mark_eV": -5.2, "upper_mark_eV": -0.3}, "Fe 3d": {"electrons_per_atom": 5.7, "centre_eV": -5.99, "lower_mark_eV": -7.4, "upper_mark_eV": -2.1}, "Ge 4s": {"electrons_per_atom": 0.6, "centre_eV": -8.01, "lower_mark_eV": -8.8, "upper_mark_eV": -3.6}, "Ge 4p": {"electrons_per_atom": 0.9, "centre_eV": -5.33, "lower_mark_eV": -7.1, "upper_mark_eV": -2.4}, "O 2p": {"electrons_per_atom": 5.1, "centre_eV": -3.43, "lower_mark_eV": -6.6, "upper_mark_eV": -0.9}}, "shares_within_0.3_eV_of_the_valence_band_top_percent": {"Co 3d": 54, "O 2p": 42, "Fe 3d": 2, "the rest": 1}, "shares_within_0.3_eV_of_the_conduction_band_bottom_percent": {"Fe 3d": 79, "Co 3d": 11, "O 2p": 7, "Ge 4s": 1, "the rest": 2}, "shares_of_the_highest_filled_state_percent": {"O 2p": 49, "Co 3d": 48, "Fe 3d": 2, "the rest": 1}, "shares_of_the_lowest_empty_state_percent": {"Fe 3d": 81, "Co 3d": 11, "O 2p": 5, "Ge 4s": 1, "the rest": 2}}, "structure": {"cell": {"a": 4.945, "c": 13.596}, "sites": [["Co", "3a", 0, 0, 0], ["Co", "3a", 0, 0, 0.4787], ["Fe", "3a", 0, 0, 0.2016], ["Ge", "3a", 0, 0, 0.6863], ["O", "9b", 0.0085, 0.6972, 0.5975], ["O", "9b", 0.0465, 0.3499, 0.7534]], "relaxed_in": "r²SCAN+U (U = 2.3 eV on Co and 2.5 eV on Fe)", "starting_structure": "a calculated one from the Alexandria database"}, "ground_state": {"method": "r²SCAN+U", "program": "our DFT code", "energy_above_hull_meV_per_atom": 41, "magnetic_order": "antiferromagnetic"}, "notes_on_the_results": {"notes": ["The remaining notes are on the crystal's structure and ground state.", "The electrons with a U may settle in several states, and this is the lowest that a search found in this cell."]}, "run_times": {"this_property": ["Our DFT code, r²SCAN+U single point with density of states (20 atoms, 6×6×6 k-mesh, 13×13×13 k-mesh for the density of states, spin-polarised): 1.8 min on 16 vCPUs (AMD EPYC)."]}}